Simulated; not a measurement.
{"formula": "Sc5Ir4Si10", "space_group": "P4/mbm", "property": "surface energy and work function", "of": {"face": "(1 1 0)", "terminations": ["2 Sc, with 2 Si at 0.30 Å beneath it as cut", "2 Si, with ScSi4 at 1.02 Å beneath it as cut"]}, "method": {"name": "r²SCAN on a slab", "program": "dft", "known_error": "In our r²SCAN tests, work functions were 0.2 eV too low on average and up to 0.7 (37 faces of 16 crystals), and five elements' mean surface energies within 21% of measurement; compounds' are untested."}, "notes": ["The surface stress is rough: in our test on one face of a metal, it went from 0.8 to 1.9 N/m with the mesh and the thickness.", "The slab's two sides differ, so its energy and stress are their means, and any pair of numbers is in the order of the terminations.", "The slab is bare and stoichiometric. A learned potential (PET-OMat) chose its cut and starting positions, from which r²SCAN relaxed it, with its middle held. A reconstruction may have been missed, and no other thickness was tried.", "The values leave out spin–orbit coupling."], "caution": "Some of these results are doubtful; see the notes after them.", "structure": {"cell": {"a": 12.344, "c": 4.082}, "sites": [["Sc", "2a", 0, 0, 0], ["Sc", "4h", 0.1165, 0.6165, 0.5], ["Sc", "4h", 0.3266, 0.8266, 0.5], ["Ir", "8i", 0.0194, 0.2462, 0], ["Si", "4g", 0.4339, 0.9339, 0], ["Si", "8i", 0.1656, 0.7996, 0], ["Si", "8j", 0.0062, 0.1517, 0.5]], "relaxed_in": "r²SCAN", "starting_structure": "a calculated one from the Materials Project", "slab": {"atoms": 76, "thickness_A": 17.5, "surface_cell": {"a": 4.08, "b": 17.46, "gamma": 90.0}}}, "values": {"mean_surface_energy_J_per_m2": 1.56, "work_function_eV": [3.5, 4.49], "mean_tensile_surface_stress_averaged_over_directions_N_per_m": 2.8, "outer_atoms_move_out_from_slab_middle_A": [{"Sc": -0.28}, {"Si": {"least": -0.66, "greatest": 0.08}}]}, "ground_state": {"method": "r²SCAN", "program": "dft", "energy_above_hull_meV_per_atom": 0, "magnetic_order": "none"}, "notes_on_the_results": {"notes": ["Relaxing forms new Si–Si bonds of 2.54 Å in place of severed ones.", "It moves Si atoms by up to 1.8 Å, so the values are of a face that has rearranged, and may no longer end as it was cut.", "The cut breaks 28.1 Sc–Si (2.77 to 3.21 Å), 5.6 Ir–Si (2.45 Å), 5.6 Sc–Ir (3.05 Å), 5.6 Si–Si (2.65 Å) and 2.8 Sc–Sc (3.67 Å) bonds per nm², for the two new faces together.", "Another cut of this face gives 1.52 J/m²."]}, "run_times": {"this_property": ["The learned potential PET-OMat, first guess at the structure, which DFT may not use (38 atoms): 13 s on 4 vCPUs (AMD EPYC).", "The learned potential PET-OMat, screening and relaxations of candidate slabs, 4 runs: from 90 s (at most 112 atoms, 1 face) to 4.5 min (at most 200 atoms, 5 faces) on 16 vCPUs (AMD EPYC), summing to 12 min.", "r²SCAN relaxation in a fixed cell, 6 runs (cell with vacuum): from 72 s (38 atoms, 27 k-points, 7 steps) to 5.6 min (76 atoms, 27 k-points, 8 steps) on 16 vCPUs (AMD EPYC), summing to 20 min.", "r²SCAN single point, 10 runs: from 38 s (38 atoms, 70 k-points, cell with vacuum) to 3.6 min (76 atoms, 28 k-points, cell with vacuum) on 16 vCPUs (AMD EPYC), summing to 18 min.", "Together these used 14 vCPU-hours.", "These runs were for 6 cuts of its faces together."]}}